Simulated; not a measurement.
{"material": "amorphous Al₉₀Mg₁₀ oxynitride with 50% N", "nominal_atomic_percent": {"Al": 41.67, "Mg": 4.63, "N": 26.85, "O": 26.85}, "how_its_cells_were_made": "The learned potential PET-MAD-S 1.6 cooled 6 melts of about 99 atoms (starting temperature 3100 to 3700 K) at 69 to 82 K/ps, with its pressure corrected to DFT's, to 45% of their starting temperature, and then to 300 K in a few ps. VASP, in r²SCAN+rVV10 without spin, then relaxed each glass's atoms and volume at 0 K. Springs kept the hot anions from pairing. So fast a quench leaves more disorder than a real glass has, and the composition may really crystallise or unmix.", "cell": "Number 5 of 6. One cell's values scatter about the glass's.", "atoms_in_the_cell": {"Al": 44, "Mg": 4, "N": 28, "O": 28}, "structure": {"method": "A learned potential's quench, last relaxed in r²SCAN+rVV10 by our DFT code.", "cubic_cell_side_angstrom": 10.461, "positions_angstrom": {"Al": [[1.2, 5.65, 4.05], [3.72, 4.15, 9.47], [5.74, 6.0, 1.11], [3.23, 4.06, 1.75], [6.64, 6.87, 5.71], [10.12, 8.13, 4.66], [2.76, 7.23, 8.48], [8.13, 8.84, 6.42], [6.3, 4.26, 5.88], [9.58, 0.95, 4.09], [9.8, 9.63, 0.67], [6.79, 2.6, 3.49], [4.02, 1.07, 2.09], [3.28, 6.51, 1.08], [5.2, 9.29, 7.15], [7.66, 4.0, 0.68], [6.81, 0.92, 1.03], [10.38, 8.8, 7.99], [3.73, 5.27, 6.31], [8.14, 6.93, 0.41], [2.94, 8.08, 5.37], [1.51, 4.24, 8.23], [1.91, 1.78, 10.45], [4.31, 5.96, 3.89], [2.45, 9.28, 0.39], [1.63, 9.52, 2.94], [4.53, 0.84, 9.52], [9.47, 1.87, 1.24], [5.19, 8.31, 9.76], [3.92, 2.97, 4.36], [3.7, 2.39, 7.17], [10.0, 1.0, 7.2], [5.45, 10.46, 4.27], [7.76, 8.78, 3.04], [6.46, 2.82, 8.68], [0.97, 3.04, 5.59], [2.53, 10.12, 7.82], [10.3, 6.47, 9.21], [4.67, 8.73, 2.69], [8.13, 5.82, 3.4], [7.14, 6.31, 8.44], [9.15, 3.66, 8.93], [0.37, 6.99, 1.86], [7.31, 1.18, 6.13]], "Mg": [[9.59, 5.74, 6.49], [0.6, 4.47, 0.64], [7.69, 10.3, 8.89], [1.28, 2.03, 2.85]], "N": [[3.11, 5.39, 8.07], [7.37, 4.32, 9.29], [10.3, 4.92, 8.27], [2.74, 6.23, 4.94], [7.49, 7.36, 4.2], [0.88, 8.72, 1.39], [5.26, 5.85, 5.46], [9.69, 7.89, 6.44], [1.06, 7.67, 8.8], [1.84, 5.57, 2.02], [7.5, 5.55, 1.64], [5.54, 9.86, 8.91], [4.47, 3.53, 5.99], [5.02, 1.69, 3.63], [3.26, 9.81, 2.09], [2.78, 2.31, 1.61], [6.24, 9.78, 2.69], [4.63, 6.95, 2.34], [6.34, 7.0, 10.11], [4.61, 2.62, 8.81], [4.29, 4.97, 0.53], [6.63, 7.99, 7.14], [8.43, 0.07, 6.99], [3.4, 8.49, 7.18], [3.47, 7.81, 10.22], [2.72, 0.26, 9.63], [10.07, 6.57, 3.52], [1.94, 3.55, 9.87]], "O": [[2.16, 2.87, 4.34], [5.99, 10.45, 5.93], [7.76, 1.44, 4.43], [7.15, 2.6, 1.75], [9.79, 2.36, 2.88], [4.19, 4.31, 3.23], [9.36, 3.43, 0.36], [3.61, 0.69, 6.93], [8.64, 6.97, 9.1], [7.14, 1.53, 9.74], [4.29, 8.98, 4.48], [10.02, 6.17, 0.51], [6.91, 2.73, 6.89], [0.34, 4.65, 5.29], [8.58, 8.3, 1.46], [7.21, 4.19, 4.24], [0.75, 0.39, 3.54], [0.82, 10.24, 7.4], [9.75, 2.17, 8.39], [5.1, 0.99, 0.73], [9.43, 9.5, 9.4], [0.42, 1.02, 0.64], [10.23, 1.76, 5.61], [8.51, 0.39, 1.23], [9.07, 9.56, 4.07], [1.45, 8.54, 4.44], [1.93, 2.96, 7.07], [7.51, 5.5, 6.74]]}}, "density": {"method": "The volume that VASP's r²SCAN+rVV10 gave after the learned potential's quench.", "known_error": "It was 4% from the measured density (root mean square) in 45 oxide glasses and dense films.", "g_per_cm3": 3.08}, "thermal_conductivity": {"method": "Calculated by the harmonic theory of Allen and Feldman, in r²SCAN+rVV10 without spin, by our plane-wave PAW DFT code. That relaxed the cell's atoms again at its volume, to 0.003 eV/Å, and found its force constants by perturbation theory, at 500 eV and Γ. They were interpolated to 4×4×4 wavevectors, with the long-ranged forces of the Born charges. A mode's diffusivity sums its couplings to the others by the heat flux, and we gave that sum's delta function a Gaussian's standard deviation of 1.5 meV, which is four spacings of the lower half of the modes. The modes have Bose–Einstein statistics, and the structure is frozen at every temperature. Anharmonicity, the long free paths of sound waves, any electrons' heat and a film's interfaces are left out.", "known_error": "It usually reads low, and it failed its check on films. For about 55 bulk oxide glasses at room temperature, it gave a median 0.8 of the measured value, and 0.65 to 1.1 for eight in ten. About a quarter of those were measured as diffusivities, which we multiplied by our own heat capacities. For 19 oxide and nitride films the median was 0.8 too, but that range was 0.5 to 1.6, and it predicted the changes between one laboratory's films no better than assuming none. In–Zn and In–Ga–Zn oxides read 0.45 to 0.75, and no oxide of Hf or Zr could be checked. Other temperatures are nearly unchecked, and the cold values can be much lower still, as Si₃N₄'s was at 100 K.", "cautions": ["Some of these results are doubtful; see the notes after them."], "at_300_k_w_per_m_k": 1.58, "along_x_y_and_z_at_300_k_w_per_m_k": [1.6, 1.53, 1.6], "by_temperature_w_per_m_k": {"100 K": 0.608, "150 K": 0.969, "200 K": 1.24, "250 K": 1.44, "300 K": 1.58, "400 K": 1.76, "500 K": 1.86, "600 K": 1.93}, "notes_on_the_results": {"cautions": ["In this cell, halving or doubling the Gaussian changes the value at 100 K by 12%."]}}, "dielectric_response": {"method": "Perturbation theory in r²SCAN+rVV10 by our DFT code, on a shifted 2×2×2 mesh, with the ions' part from the harmonic modes at Γ. One soft mode can dominate that part in a cell.", "known_error": "These weren't themselves checked against measurements. In 356 oxide cells both constants were a median 2% above those of a method in VASP, whose static constant erred by about 25% against measured oxides. That one was 1.6 to 1.8 times too high for five of nine films with much La or Zr, and only 0.4 to 0.6 of the four highest measured constants, those of Nb₂O₅, SrTa₂O₆, LaLuO₃ and a bismuth borate.", "electronic_dielectric_constant": 3.63, "static_dielectric_constant": 10.5, "mean_born_charges_e": {"Al": 2.63, "Mg": 2.0, "N": -2.36, "O": -2.05}}, "run_times": ["r²SCAN+rVV10 relaxation, perturbation theory with a field and Allen–Feldman sums in our DFT code (104 atoms): 355 s on 16 vCPUs (AMD EPYC)."]}